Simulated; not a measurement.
{"formula": "Cu2MgSiS4", "space_group": "I-42m", "property": "Seebeck coefficient against doping and temperature", "of": {"carriers": "holes"}, "method": {"name": "Boltzmann equation at a constant relaxation time, on r²SCAN's bands with spin–orbit coupling", "program": "The DFT code and BoltzTraP2 26.3.1", "known_error": "In our only tests with gaps over 1 eV in r²SCAN, on three oxides and TiCoSb, whose gaps reach 2.2 eV, it fell short of all 14 measured coefficients, typically by a third."}, "notes": ["BoltzTraP2 interpolated the bands from 139 k-points that symmetry leaves distinct, and misses further points near the edges by about 2 meV.", "Each mass is that of one parabolic band with as many holes and the same conductivity or Seebeck coefficient.", "The values without an axis are for grains of all orientations side by side.", "While one sign of carrier conducts, the coefficient depends on how the relaxation time changes with energy, and not on its length. The second set of values has scattering in proportion to the density of states, which in doped crystals missed measurements by more, nearly always falling short, and sometimes had the wrong sign.", "Doping only moves the Fermi level in the static crystal's bands, which is crude at 10²¹ per cm³. Phonon drag and polarons are left out, and whether the crystal can be so doped or so heated isn't calculated.", "The remaining notes are on the crystal's structure and ground state.", "r²SCAN puts Cu's and Ag's filled d levels too high, so such a compound's gap is typically 0.6 to 1.1 eV too narrow, and can close."], "caution": "Some of these results are doubtful; see the notes after them.", "structure": {"cell": {"a": 5.391, "c": 10.228}, "sites": [["Cu", "4d", 0, 0.5, 0.25], ["Mg", "2a", 0, 0, 0], ["Si", "2b", 0, 0, 0.5], ["S", "8i", 0.2249, 0.2249, 0.3742]], "relaxed_in": "r²SCAN", "starting_structure": "a calculated one from the Open Quantum Materials Database"}, "values": {"net_doping_per_cm3": [1e+18, 1e+19, 1e+20, 1e+21], "seebeck_coefficient_microvolt_per_K": {"300 K": [585, 390, 213, 104], "600 K": [736, 538, 346, 183], "900 K": [808, 610, 413, 228]}, "seebeck_coefficient_with_scattering_by_density_of_states_microvolt_per_K": {"300 K": [475, 282, 121, 13], "600 K": [610, 412, 223, 73], "900 K": [694, 496, 301, 130]}, "seebeck_coefficient_by_axis_microvolt_per_K": {"a": {"300 K": [593, 398, 222, 113], "600 K": [749, 551, 358, 192], "900 K": [818, 619, 422, 235]}, "c": {"300 K": [570, 374, 194, 79], "600 K": [701, 504, 311, 151], "900 K": [777, 579, 383, 202]}}, "conductivity_over_relaxation_time_1e18_per_ohm_m_s": {"300 K": [0.02, 0.2, 1.9, 17], "600 K": [0.016, 0.16, 1.6, 14], "900 K": [0.013, 0.13, 1.3, 12]}, "conductivity_over_relaxation_time_by_axis_1e18_per_ohm_m_s": {"a": {"300 K": [0.02, 0.2, 2.0, 19], "600 K": [0.018, 0.18, 1.8, 17], "900 K": [0.015, 0.15, 1.5, 15]}, "c": {"300 K": [0.02, 0.2, 1.9, 13], "600 K": [0.013, 0.13, 1.3, 9.9], "900 K": [0.0093, 0.092, 0.91, 7.8]}}, "fermi_level_below_the_valence_band_top_eV": {"300 K": [-0.1, -0.04, 0.03, 0.15], "600 K": [-0.28, -0.16, -0.04, 0.11], "900 K": [-0.5, -0.32, -0.14, 0.05]}, "conductivity_mass_in_electron_masses": {"300 K": [1.4, 1.4, 1.5, 1.7], "600 K": [1.7, 1.7, 1.7, 2.0], "900 K": [2.1, 2.1, 2.1, 2.3]}, "seebeck_mass_in_electron_masses": {"300 K": [2.0, 2.1, 2.3, 3.8], "600 K": [3.3, 3.3, 3.4, 4.1], "900 K": [3.8, 3.8, 3.9, 4.1]}, "highest_power_factor_over_relaxation_time_1e10_W_per_m_K2_s": {"300 K": 18, "600 K": 48, "900 K": 64}, "doping_at_that_power_factor_per_cm3": {"300 K": 1e+21, "600 K": 1e+21, "900 K": 1e+21}, "seebeck_coefficient_at_that_power_factor_microvolt_per_K": {"300 K": 104, "600 K": 183, "900 K": 228}, "gap_of_these_bands_eV": 2.1}, "ground_state": {"method": "r²SCAN", "program": "dft", "energy_above_hull_meV_per_atom": 3, "magnetic_order": "none"}, "notes_on_the_results": {"notes": ["The bands have a gap of 2.10 eV, against a gap of 2.12 eV without spin–orbit coupling.", "Within 0.3 eV of their top, the valence bands have maxima at Γ (one valley), at Γ (one valley, 0.04 eV lower), at the zone-boundary point k = (0.5, 0.5, 0) (2 valleys, in one spin–orbit branch, 0.14 eV lower), at the zone-boundary point k = (0.5, 0.5, 0) (2 valleys, in one spin–orbit branch, 0.23 eV lower) and further off at other points. Here k is in the reciprocal axes of the conventional cell. Valleys with a barrier of under 15 meV between them count as one. Where the coupling parts the spins, a valley that is named for a point may lie beside it.", "The highest power factor is sought among the dopings of 10¹⁷ to 10²¹ per cm³ that give the coefficient the carriers' own sign, and leave the Fermi level within 0.5 eV of the gap. At 300, 600 and 900 K it is still rising at one of those limits."]}, "run_times": {"this_property": ["r²SCAN+SOC single point with band energies, 3 runs (8 atoms, 75 k-points): from 9 s (bands at 30 k-points) to 17 s (bands at 109 k-points) on 16 vCPUs (AMD EPYC), summing to 36 s.", "BoltzTraP2, band interpolation and Boltzmann transport (8 atoms, 18 bands, 139 irreducible k-points): 8 s on 4 vCPUs (Intel Xeon).", "BoltzTraP2, band interpolation and search for valleys (8 atoms, 18 bands, 139 irreducible k-points): 3 s on 4 vCPUs (Intel Xeon).", "Together these used 10 vCPU-minutes."]}}